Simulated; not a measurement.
{"formula": "CaMgNiH4", "space_group": "P2_13", "property": "Pockels effect", "method": {"name": "r²SCAN perturbation theory for χ⁽²⁾, the Raman tensors, the Born charges and the vibrations at Γ, in a clamped cell at 0 K and at low optical frequency", "program": "The DFT code, with our own scripts for combining those by Veithen, Gonze and Ghosez's formula", "known_error": "In our tests on ten bulk crystals with gaps over 1.5 eV in r²SCAN, a main entry was typically 16% from the measured one and 0.6 to 1.3 times it, but three or four times off against films of AlN and GaN, and other entries were rougher."}, "notes": ["r is in Voigt's notation, with x, y and z along a, b and c. Symmetry gives the entries that aren't listed, and all change sign in the inverted crystal.", "Each largest value is over all polarisations of the light and directions of the field. The field's sense, which isn't given, is the one that makes r positive, and its parts' signs follow that.", "A field E changes the refractive index n by −n³rE/2.", "A direction in square brackets is a lattice vector's.", "The remaining notes are on the crystal's structure and ground state.", "The gap in r²SCAN is typically 20 to 30% too narrow, by our tests."], "structure": {"cell": {"a": 6.697}, "sites": [["Ca", "4a", 0.3212, 0.3212, 0.3212], ["Mg", "4a", 0.6643, 0.6643, 0.6643], ["Ni", "4a", 0.0461, 0.0461, 0.0461], ["H", "4a", 0.9103, 0.9103, 0.9103], ["H", "12b", 0.0483, 0.561, 0.2407]], "relaxed_in": "r²SCAN", "starting_structure": "a calculated one from the Materials Project"}, "values": {"largest_r_pm_per_V": 7.38, "largest_n3r_pm_per_V": 122, "largest_n3r_over_the_permittivity_along_the_field_pm_per_V": 5.2, "of_the_largest_r": {"light_polarised": "along [111]", "field": "along [111]", "electrons_part_pm_per_V": 2.24, "ions_part_pm_per_V": 5.14, "clamped_permittivity_along_the_field": 23.4, "vibrations_that_give_most": [{"frequency_cm-1": 74, "part_pm_per_V": 5.34, "kinetic_energy": "70% on Ca and 18% on Ni"}, {"frequency_cm-1": 178, "part_pm_per_V": -1.13, "kinetic_energy": "72% on Ca and 22% on Ni"}]}, "r_pm_per_V": {"r41": -6.4}, "electrons_parts_pm_per_V": {"r41": -1.94}, "ions_parts_pm_per_V": {"r41": -4.45}, "refractive_index": 2.546}, "ground_state": {"method": "r²SCAN", "program": "dft", "energy_above_hull_meV_per_atom": 0, "magnetic_order": "none"}, "notes_on_the_results": {"notes": ["The electrons' response keeps r²SCAN's own gap, which is about 2.2 eV on its k-mesh, though a mesh can miss the band edges. The cell is clamped, as above its acoustic resonances, so the part that a piezoelectric strain adds is left out.", "An assumed error of 0.06 eV/Å² in the force constants could change the largest r by about 0.75 pm/V.", "The product n³r is largest for about the same light and field as r.", "The ratio of n³r to the clamped permittivity along the field is largest for about the same light and field as r."]}, "run_times": {"this_property": ["r²SCAN DFPT Raman tensors and χ⁽²⁾ with their ground state (28 atoms, 4×4×4 k-mesh, further k-points of its own for the field's response): 54 s on 16 vCPUs (Intel Xeon).", "r²SCAN DFPT Γ-point phonons, permittivity and Born charges with their ground state (28 atoms, 54 k-points, further k-points of its own for the field's response): 55 s on 16 vCPUs (AMD EPYC).", "r²SCAN DFPT Γ-point phonons with their ground state (28 atoms, 250 k-points): 2.4 min on 16 vCPUs (AMD EPYC).", "Together these used 68 vCPU-minutes."]}}